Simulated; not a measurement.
{"formula": "In2SnI8", "space_group": "C2/m", "property": "relaxed structure and formation energy", "method": {"name": "r²SCAN+rVV10", "program": "our DFT code", "known_error": "On crystals of molecules or chains in our tests, it missed measured formation enthalpies by 0.07 eV per atom and volumes by 3% on average. Its competing phases and elements may have used any of our builds. Put on one zero, their energies agreed within 0.13 meV per atom in nine of ten, but about one magnetic run in fifty ended in another state."}, "notes": ["The values with spin–orbit coupling rest on a further run, with no atom moved. All the others leave it out. In our tests on six compounds, our DFT code and VASP differed by 0.01 eV per atom on average in the coupling's effect on the formation energy.", "The hull is built from a list of measured and predicted phases of these elements, in the same method. Most of those were relaxed by a learned potential and then loosely by DFT, which in a few left the potential's cell as it was.", "A label such as I1 counts that element's sites, in the structure's order.", "The formation energy is relative to fcc In, grey Sn and solid I₂.", "The gap of a halide in r²SCAN+rVV10 is typically 25 to 35% too narrow, by our tests."], "values": {"formation_energy_eV_per_atom": -0.561, "energy_above_hull_meV_per_atom": 28, "cohesive_energy_eV_per_atom": 2.41, "band_gap_eV": 1.63, "gap_is_direct": false, "least_direct_gap_eV": 1.96, "density_g_per_cm3": 4.74, "volume_Å3_per_atom": 43.43, "magnetic_order": "none", "formation_energy_with_spin_orbit_eV_per_atom": -0.548, "band_gap_with_spin_orbit_eV": 1.6, "least_direct_gap_with_spin_orbit_eV": 1.8, "dimensions_of_bonding": 1, "is_polar": false, "nearest_neighbours_Å": {"In–I": 2.69, "Sn–I": 3.17}, "neighbours": {"In": "4 I (1 at 2.69, 1 at 2.75 and 2 at 2.77 Å) [InI₄ tetrahedron, angles 103 to 112°]", "Sn": "6 I (4 at 3.17 and 2 at 3.20 Å) [SnI₆ octahedron, angles 86 to 94°]", "I1": "1 In at 2.75 Å and 1 Sn at 3.20 Å (In–I–Sn 118°)", "I2": "1 In at 2.69 Å", "I3": "1 In at 2.77 Å and 1 Sn at 3.17 Å (In–I–Sn 83°)"}, "shortest_distances_of_other_pairs_Å": {"In–Sn": 3.97}, "lowest_mixture_of_other_formulas": [{"formula": "InI3", "space_group": "C2/m", "share_of_atoms": 0.727, "formation_energy_eV_per_atom": -0.614, "structure_is_by_analogy": true}, {"formula": "SnI2", "space_group": "P3m1", "share_of_atoms": 0.273, "formation_energy_eV_per_atom": -0.523, "structure_is_by_analogy": true}], "energy_above_that_mixture_meV_per_atom": 28}, "structure": {"cell": {"a": 15.348, "b": 8.672, "c": 7.186, "beta": 92.52}, "sites": [["In", "4i", 0.1777, 0, 0.6152], ["Sn", "2a", 0, 0, 0], ["I", "4i", 0.1822, 0, 0.2332], ["I", "4i", 0.3433, 0, 0.7536], ["I", "8j", 0.0834, 0.2497, 0.7393]], "relaxed_in": "r²SCAN+rVV10", "before_relaxation": {"source": "a calculated one, made by putting other elements into a structure from the Materials Project or the Crystallography Open Database and relaxing it with the learned potential PET-OMat", "space_group": "C2/m", "cell": {"a": 15.506, "b": 10.246, "c": 7.363, "beta": 93.46}, "sites": [["In", "4i", 0.1831, 0, 0.6257], ["Sn", "2a", 0, 0, 0], ["I", "4i", 0.1806, 0, 0.2473], ["I", "4i", 0.3507, 0, 0.7503], ["I", "8j", 0.0903, 0.2123, 0.7514]]}}, "notes_on_the_results": {"notes": ["DFT reaches this structure both by itself and after a learned potential has taken the relaxation's first steps. No distortion of lower symmetry was looked for, except any that an order of spins or orbitals brings, so the crystal may be unstable against one.", "Through its 4 I, In shares an edge with 1 Sn, and a corner with 1 Sn. Through its 6 I, Sn shares edges with 2 In, and corners with 2 In.", "The strongest bonds, judged by their lengths, form chains, and the shortest contact between those is I–I at 4.20 Å.", "Another structure of this formula, one from Alexandria in space group C2/c, lies 10 meV per atom below the crystal. That structure has a formation energy of −0.570 eV per atom and 43.4 Å³ per atom, and is listed with 22 atoms in its primitive cell. On its own mesh of k-points, that structure's gap is 1.8 eV in r²SCAN+rVV10.", "No moments survive from a start with parallel spins.", "The band gap is indirect, from a point near k = (1, 0.3, −0.49) to Γ. The least direct gap lies at a point near k = (0.01, 0, −0.09). Here k is in the reciprocal axes of the conventional cell."]}, "run_times": {"relaxation_and_ground_state": ["The learned potential PET-MAD, first guess at the structure, which DFT may not use (11 atoms): 9 s on 4 vCPUs (Intel Xeon).", "Our DFT code, r²SCAN+rVV10 single point, 3 runs (11 atoms): from 11 s (18 k-points) to 45 s (24 k-points, spin-polarised) on 4 vCPUs (Intel Xeon), summing to 94 s.", "Our DFT code, r²SCAN+rVV10 relaxation, 3 runs (11 atoms): from 11 s (24 k-points, 8 steps) to 18 s (90 k-points, 2 steps) on 16 vCPUs, summing to 41 s.", "Our DFT code, r²SCAN+rVV10 relaxation (11 atoms, 12 k-points, 6 steps): 53 s on 4 vCPUs (Intel Xeon).", "Our DFT code, r²SCAN+rVV10 single point with band energies, 3 runs (11 atoms, 24 k-points): from 10 s (bands at 65 k-points) to 10 s (bands at 30 k-points) on 16 vCPUs (Intel Xeon), summing to 30 s.", "Our DFT code, r²SCAN+rVV10+SOC single point with band energies (11 atoms, 18 k-points, bands at 12 k-points): 25 s on 16 vCPUs (Intel Xeon).", "Together these used 36 vCPU-minutes."]}}